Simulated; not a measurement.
{"series": "SiH2F*, on the clean faces of conductors", "what_changes": "the face", "about": "These values are gathered from the members' own records, and the series may have further members that aren't given here. A pair of members is compared in the methods that have both. The methods disagree on it if two put it in opposite orders, each by more than any stated margin, and it's otherwise too close to tell if one is within that margin. Signs are counted likewise. A percentage is null where the mean size is within the margin. Agreement between methods doesn't show that they're right.", "quantities": [{"quantity": "the energy of HF(g) + SiH4(g) → SiH2F* + 1.5 H2(g), in eV", "methods_and_checks": ["Plane-wave PAW DFT. rev-vdW-DF2 made the structures and vibrations, from starts that learned potentials proposed, and r²SCAN+rVV10, optB88-vdW and RPBE are single points on those structures. optB88-vdW is close kin to rev-vdW-DF2, so their agreement shows little, and RPBE has no dispersion, so it binds large fragments too weakly. A star marks what is adsorbed. Each fragment is alone in its cell on a clean face, where a film that grows is crowded and rough. Energies are electronic, with no zero-point energy unless they say so. Against 9 binding energies of H, O and small molecules on Ru, Rh and Ir, derived from measurements, the mean absolute error was 0.33 eV (29% of the mean size) in rev-vdW-DF2, 0.49 (43%) in r²SCAN+rVV10, 0.33 (29%) in optB88-vdW and 0.29 (25%) in RPBE. In rev-vdW-DF2, all of them were too strong. RPBE's error is mostly that of NH₃ and two alkanes, which it binds too weakly or not at all. In rev-vdW-DF2, 7 differences between them of over 0.2 eV (0.61 on average) were 25% off, and 100% had the right sign. So rev-vdW-DF2 missed our pass mark (0.2 eV and 25%, with differences under 50% off and 85% right in sign). Trends between faces are barely tested. No measured case had a halogen, a precursor or a large ligand, or was on Mo or a compound."], "members": [{"member": "C49-TiSi₂(021)", "rev-vdW-DF2": -1.99, "r²SCAN+rVV10": -2.13, "optB88-vdW": -2.01, "RPBE": -1.35}, {"member": "C54-TiSi₂(111)", "rev-vdW-DF2": -1.54, "r²SCAN+rVV10": -1.63, "optB88-vdW": -1.54, "RPBE": -0.9}, {"member": "C54-TiSi₂(131)", "rev-vdW-DF2": -2.69, "r²SCAN+rVV10": -2.9, "optB88-vdW": -2.62, "RPBE": -2.03}, {"member": "CoSi(100)", "rev-vdW-DF2": -2.42, "r²SCAN+rVV10": -2.75, "optB88-vdW": -2.31, "RPBE": -1.73}, {"member": "CoSi₂(110)", "rev-vdW-DF2": -2.15, "r²SCAN+rVV10": -2.43, "optB88-vdW": -2.13, "RPBE": -1.57}, {"member": "CoSi₂(111)", "rev-vdW-DF2": -1.99, "r²SCAN+rVV10": -2.19, "optB88-vdW": -2.0, "RPBE": -1.43}, {"member": "CsCl-type RuSi(110)", "rev-vdW-DF2": -2.52, "r²SCAN+rVV10": -2.71, "optB88-vdW": -2.45, "RPBE": -1.86}, {"member": "HfSi(210)", "rev-vdW-DF2": -2.12, "r²SCAN+rVV10": -2.26, "optB88-vdW": -2.06, "RPBE": -1.42}, {"member": "Ir(111)", "rev-vdW-DF2": -2.34, "r²SCAN+rVV10": -2.59, "optB88-vdW": -2.41, "RPBE": -1.72}, {"member": "Ir(211)", "note": "It has a pose 0.61 eV lower in rev-vdW-DF2 that counts as broken, though its Si–H distance is only 2.14 Å, so its energy depends on where a bond is taken to end. In DFT 1 of its 4 starts didn't stay whole, and the lowest of those became SiHF* + H*, so this minimum may be a high and short-lived one, whose energy is no guide to how strongly the face binds it.", "rev-vdW-DF2": -2.52, "r²SCAN+rVV10": -2.82, "optB88-vdW": -2.57, "RPBE": -1.91}, {"member": "IrSi(011)", "note": "In DFT 1 of its 5 starts didn't stay whole, and the lowest of those became SiH2* + F*, so this minimum may be a high and short-lived one, whose energy is no guide to how strongly the face binds it.", "rev-vdW-DF2": -2.66, "r²SCAN+rVV10": -2.99, "optB88-vdW": -2.58, "RPBE": -2.01}, {"member": "MnP-type RhSi(011)", "note": "In DFT 1 of its 5 starts didn't stay whole, and the lowest of those became SiHF* + H*, so this minimum may be a high and short-lived one, whose energy is no guide to how strongly the face binds it.", "rev-vdW-DF2": -2.33, "r²SCAN+rVV10": -2.52, "optB88-vdW": -2.29, "RPBE": -1.65}, {"member": "Mo(110)", "rev-vdW-DF2": -3.25, "r²SCAN+rVV10": -3.57, "optB88-vdW": -3.14, "RPBE": -2.62}, {"member": "Mo(111)", "rev-vdW-DF2": -3.58, "r²SCAN+rVV10": -4.02, "optB88-vdW": -3.44, "RPBE": -2.87}, {"member": "Mo(321)", "rev-vdW-DF2": -3.7, "r²SCAN+rVV10": -4.08, "optB88-vdW": -3.57, "RPBE": -3.02}, {"member": "Mo₃Si(110)", "rev-vdW-DF2": -2.24, "r²SCAN+rVV10": -2.33, "optB88-vdW": -2.21, "RPBE": -1.66}, {"member": "Mo₅Si₃(110)", "rev-vdW-DF2": -2.51, "r²SCAN+rVV10": -2.65, "optB88-vdW": -2.51, "RPBE": -1.87}, {"member": "NbSi₂(10-12)", "rev-vdW-DF2": -1.99, "r²SCAN+rVV10": -2.11, "optB88-vdW": -1.99, "RPBE": -1.35}, {"member": "NiSi(010)", "note": "In DFT 1 of its 5 starts didn't stay whole, and the lowest of those became SiHF* + H*, so this minimum may be a high and short-lived one, whose energy is no guide to how strongly the face binds it.", "rev-vdW-DF2": -2.16, "r²SCAN+rVV10": -2.49, "optB88-vdW": -2.03, "RPBE": -1.5}, {"member": "NiSi(111)", "rev-vdW-DF2": -1.96, "r²SCAN+rVV10": -2.12, "optB88-vdW": -2.05, "RPBE": -1.48}, {"member": "NiSi₂(111)", "rev-vdW-DF2": -1.74, "r²SCAN+rVV10": -1.89, "optB88-vdW": -1.82, "RPBE": -1.25}, {"member": "Pt(111)", "rev-vdW-DF2": -2.44, "r²SCAN+rVV10": -2.7, "optB88-vdW": -2.52, "RPBE": -1.81}, {"member": "PtSi(011)", "rev-vdW-DF2": -1.97, "r²SCAN+rVV10": -2.17, "optB88-vdW": -2.05, "RPBE": -1.54}, {"member": "Rh(111)", "note": "In DFT 4 of its 5 starts didn't stay whole, and the lowest of those became SiF* + 2 H*, so this minimum may be a high and short-lived one, whose energy is no guide to how strongly the face binds it.", "rev-vdW-DF2": -2.17, "r²SCAN+rVV10": -2.43, "optB88-vdW": -2.24, "RPBE": -1.51}, {"member": "Rh(211)", "note": "In DFT 2 of its 3 starts didn't stay whole, and the lowest of those became SiF* + 2 H*, so this minimum may be a high and short-lived one, whose energy is no guide to how strongly the face binds it.", "rev-vdW-DF2": -3.04, "r²SCAN+rVV10": -3.4, "optB88-vdW": -3.0, "RPBE": -2.36}, {"member": "Ru(0001)", "note": "In DFT 2 of its 3 starts didn't stay whole, and the lowest of those became SiF* + 2 H*, so this minimum may be a high and short-lived one, whose energy is no guide to how strongly the face binds it.", "rev-vdW-DF2": -3.6, "r²SCAN+rVV10": -4.04, "optB88-vdW": -3.44, "RPBE": -2.84}, {"member": "TaSi₂(10-12)", "rev-vdW-DF2": -1.97, "r²SCAN+rVV10": -2.12, "optB88-vdW": -1.98, "RPBE": -1.33}, {"member": "Ti₅Si₃(0001)", "note": "It has no spin in r²SCAN+rVV10, which would make the slab a stronger magnet. Its energy includes rev-vdW-DF2's change with spin less the clean slab's, of -0.01 eV. It had the program's warning on its electronic state: unconfirmed state.", "rev-vdW-DF2": -3.25, "r²SCAN+rVV10": -3.4, "optB88-vdW": -3.19, "RPBE": -2.47}, {"member": "W(110)", "rev-vdW-DF2": -3.43, "r²SCAN+rVV10": -3.87, "optB88-vdW": -3.3, "RPBE": -2.82}, {"member": "ZrSi₂(021)", "rev-vdW-DF2": -2.18, "r²SCAN+rVV10": -2.33, "optB88-vdW": -2.2, "RPBE": -1.56}, {"member": "hexagonal MoSi₂(10-11)", "note": "It moves an atom of the slab by 0.94 Å, so it doesn't simply lie on the face as that was cut. It has a pose 0.16 eV lower in rev-vdW-DF2 that counts as broken, though its Si–H distance is only 2.20 Å, so its energy depends on where a bond is taken to end. In DFT 4 of its 5 starts didn't stay whole, and the lowest of those became SiH2* + F*, so this minimum may be a high and short-lived one, whose energy is no guide to how strongly the face binds it.", "rev-vdW-DF2": -1.85, "r²SCAN+rVV10": -2.0, "optB88-vdW": -1.79, "RPBE": -1.06}, {"member": "tetragonal MoSi₂(110)", "rev-vdW-DF2": -2.25, "r²SCAN+rVV10": -2.34, "optB88-vdW": -2.22, "RPBE": -1.6}, {"member": "tetragonal MoSi₂(112)", "rev-vdW-DF2": -1.89, "r²SCAN+rVV10": -2.01, "optB88-vdW": -1.97, "RPBE": -1.48}, {"member": "tetragonal WSi₂(112)", "note": "In DFT 1 of its 5 starts didn't stay whole, and the lowest of those became SiHF* + H*, so this minimum may be a high and short-lived one, whose energy is no guide to how strongly the face binds it.", "rev-vdW-DF2": -1.92, "r²SCAN+rVV10": -2.06, "optB88-vdW": -2.0, "RPBE": -1.52}, {"member": "δ-Ni₂Si(100)", "rev-vdW-DF2": -3.0, "r²SCAN+rVV10": -3.42, "optB88-vdW": -2.82, "RPBE": -2.29}], "agreement": {"margin": 0.05, "all methods but RPBE": {"on_each_member's_sign": {"agree": 35, "disagree": 0}, "on_each_pair's_order": {"agree": 515, "disagree": 14, "too_close_to_tell": 66}}, "all methods": {"on_each_member's_sign": {"agree": 35, "disagree": 0}, "on_each_pair's_order": {"agree": 498, "disagree": 27, "too_close_to_tell": 70}}, "r²SCAN+rVV10 against rev-vdW-DF2": {"on_each_member's_sign": {"agree": 35, "disagree": 0}, "on_each_pair's_order": {"agree": 539, "disagree": 7, "too_close_to_tell": 49}, "mean_difference": -0.232, "mean_absolute_difference_as_percent_of_the_mean_size": 9.5, "mean_absolute_difference_in_changes_between_members_as_percent_of_their_mean_size": 19.5}, "optB88-vdW against rev-vdW-DF2": {"on_each_member's_sign": {"agree": 35, "disagree": 0}, "on_each_pair's_order": {"agree": 525, "disagree": 2, "too_close_to_tell": 68}, "mean_difference": 0.026, "mean_absolute_difference_as_percent_of_the_mean_size": 2.8, "mean_absolute_difference_in_changes_between_members_as_percent_of_their_mean_size": 14.4}, "RPBE against rev-vdW-DF2": {"on_each_member's_sign": {"agree": 35, "disagree": 0}, "on_each_pair's_order": {"agree": 522, "disagree": 11, "too_close_to_tell": 62}, "mean_difference": 0.628, "mean_absolute_difference_as_percent_of_the_mean_size": 25.7, "mean_absolute_difference_in_changes_between_members_as_percent_of_their_mean_size": 15.5}}}]}